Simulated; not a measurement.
{"formula": "FeGa2Se4", "space_group": "P-42m", "property": "magnetic ground state among collinear orders", "method": {"name": "r²SCAN", "program": "dft", "known_error": "On insulators without a U in our tests, it told rightly whether a magnet has a net moment or is an antiferromagnet in 124 of 135, missed measured ordered moments by 0.4 μB on average, and gave an order to 9 of 22 that really have none."}, "notes": ["The moments are spins alone, and a site's is that within a sphere whose radius is about 0.4 of its atom's shortest bond."], "caution": "Some of these results are doubtful; see the notes after them.", "values": {"magnetic_order": "antiferromagnetic", "kind_of_order_is_decided_in_this_method": true, "net_moment_μB_per_formula_unit": 0.0, "site_moments_μB": {"Fe": [3.31, -3.31], "Se": [0.03, -0.03]}, "list_of_orders": [{"order": "the ground state's order (spins opposed in half of the Fe–Fe pairs at 5.44 Å and all at 5.73 Å)", "energy_meV_per_magnetic_atom": -24}, {"order": "spins opposed in half of the Fe–Fe pairs at 5.44 Å and none at 5.73 Å", "energy_meV_per_magnetic_atom": -18.5}, {"order": "spins opposed in none of the Fe–Fe pairs at 5.44 Å and all at 5.73 Å", "energy_meV_per_magnetic_atom": -14.4}, {"order": "spins opposed in all of the Fe–Fe pairs at 5.44 Å and none at 5.73 Å", "energy_meV_per_magnetic_atom": -11.4}, {"order": "parallel spins", "energy_meV_per_magnetic_atom": 0}]}, "structure": {"cell": {"a": 5.442, "c": 5.73}, "sites": [["Fe", "1a", 0, 0, 0], ["Ga", "2f", 0.5, 0, 0.5], ["Se", "4n", 0.2619, 0.2619, 0.2418]], "relaxed_in": "r²SCAN", "starting_structure": "a calculated one from the Materials Project"}, "ground_state": {"method": "r²SCAN", "program": "dft", "energy_above_hull_meV_per_atom": 3}, "notes_on_the_results": {"notes": ["By their coarse meshes of k-points, the list's energies can be several meV off.", "Spins are opposed in half of the Fe–Fe pairs at 5.44 Å and in all at 5.73 Å. The spins form alternating (101) layers, 3.9 Å apart.", "This is the lowest state found from seven collinear starts. The list's distances and energies, per Fe, are from rougher runs with fewer k-points, on the structure relaxed from parallel spins. With the full k-points, and relaxed only where that promised a gain, this state lies 24 meV per Fe below parallel spins. The list leaves out further states, from −9.1 up.", "Without a U, the gap in r²SCAN of a compound with moments on an open d shell can be several times too narrow."]}}